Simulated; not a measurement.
{"material": "amorphous Hf₈₂Zr₁₀Al₈ oxide", "family": "amorphous high-κ oxides", "design": {"base": "Hf", "second": "Zr", "second_percent": 10, "third": "Al", "third_percent": 8, "fourth": null, "fourth_percent": 0, "nitrogen": 0}, "nominal_atomic_percent": {"Al": 2.7, "Hf": 27.7, "O": 66.22, "Zr": 3.38}, "method": "One cell of this glass, which learned potentials quenched from the melt and DFT then relaxed. One cell's values scatter about the glass's. Springs kept the hot anions from pairing. So fast a quench leaves more disorder than a real glass has, and the composition may really crystallise or unmix. VASP then calculated the cells in r²SCAN+rVV10 at one k-point, without spin. A cell counts as relaxed if no force is over 0.15 eV/Å. A learned potential proposes how the ions follow a strain or a field, and directions in which it slides are pinned. That can leave one cell's modulus a fifth too high. The moduli are Voigt's averages, an upper bound. Neighbours are counted within 1.32 times the cation's usual distance to its three nearest anions, and their means are over the cations. The mean bond length averages each kind of bond's median. The formation energy is from the elements' crystals and molecules, whose runs had their own cutoff and k-meshes, with no correction. The electrons' responses are plain r²SCAN's. The spectrum is of independent electrons on a finer mesh, with the empty bands raised by HSE06's shift. Tauc's line is fitted where α is 30,000 to 200,000 per cm, and no gap is given where it ends well below the cells' lowest transitions. The index is at 633 nm, from ε∞ in a finite field, with that spectrum's dispersion.", "check_against_measurements": {"summary": "Against measurements on dense films and bulk glasses of oxides and oxynitrides, this method's mean error, and its root-mean-square error in a change, were: density 1% low and 5% (45 cases); Young's modulus 18% low and 21% (29 cases); index 1% high and 3% (34 cases); dielectric constant κ 3% low and 37% (76 cases); Tauc gap 13% low and 23% (31 cases, and 1 with no value). Over amorphous materials of all sorts, they were 1% high and 2% for 50 bond lengths, and 1% high and 13% for 53 coordination numbers. No formation energy or thermal conductivity was compared.", "properties": {"density": {"bar": "met", "least_change_taken_as_resolved": "12%"}, "Young's modulus": {"bar": "missed, with an error in a change of 21% (23% among films), against a bar of 11% and 64% for predicting no change", "least_change_taken_as_resolved": "26%"}, "refractive index": {"bar": "missed, with an error in a change of 4.1% among films, against a bar of 3.5% and 19% for predicting no change", "least_change_taken_as_resolved": "7%"}, "dielectric constant κ": {"bar": "missed, with an error in a change of 37% (45% among films), against a bar of 15% and 90% for predicting no change", "least_change_taken_as_resolved": "57%"}, "Tauc gap": {"bar": "missed, with an error in a change of 23%, against a bar of 9% and 39% for predicting no change", "least_change_taken_as_resolved": "26%"}, "mean bond length": {"bar": "missed, with an error in a change of 2.7% among films, against a bar of 2% and 22% for predicting no change", "least_change_taken_as_resolved": "4%"}, "mean coordination number": {"bar": "missed, with an error in a change of 13% (15% among films), against a bar of 10% and 69% for predicting no change", "least_change_taken_as_resolved": "17%"}}}, "atoms_in_the_cell": {"Al": 4, "Hf": 27, "O": 66, "Zr": 3}, "density_g_per_cm3": 8.882, "mean_coordination": 6.559, "mean_bond_length_angstrom": 2.097, "formation_energy_ev_per_atom": -3.665, "failures": ["It gave no elastic constants. They came out unstable, which this method's noise can cause."], "structure_from_the_learned_potential": {"cubic_cell_side_angstrom": 10.555, "positions_angstrom": {"Al": [[0.665, 6.267, 5.976], [10.498, 10.504, 7.079], [10.051, 7.429, 3.405], [9.53, 9.884, 4.234]], "Hf": [[4.248, 7.389, 5.969], [7.356, 10.322, 0.389], [8.24, 5.252, 8.148], [0.823, 10.408, 0.107], [2.349, 8.202, 3.834], [1.85, 7.012, 0.619], [5.056, 5.558, 8.959], [7.241, 7.687, 2.426], [9.13, 4.962, 1.012], [9.144, 2.127, 9.272], [4.738, 5.2, 2.756], [2.052, 1.589, 8.085], [7.744, 1.448, 5.564], [7.91, 7.203, 5.775], [5.672, 0.838, 3.076], [1.451, 4.636, 2.913], [0.382, 3.2, 5.668], [6.414, 3.106, 0.619], [3.386, 3.724, 0.276], [1.053, 4.977, 8.996], [7.458, 4.304, 4.223], [2.136, 8.725, 8.186], [6.053, 8.7, 8.418], [5.912, 2.136, 8.218], [4.576, 8.674, 0.822], [4.771, 0.032, 6.081], [2.776, 1.8, 2.893]], "O": [[7.041, 6.42, 4.076], [0.533, 5.348, 0.483], [0.251, 4.991, 7.131], [6.836, 1.358, 1.582], [1.669, 10.317, 6.826], [9.059, 0.801, 3.48], [1.151, 0.662, 1.906], [2.237, 2.96, 6.429], [0.953, 7.044, 8.94], [3.68, 6.592, 4.177], [6.221, 9.512, 2.093], [0.314, 8.439, 0.5], [9.373, 0.468, 0.506], [0.032, 1.745, 7.234], [9.013, 6.539, 2.28], [6.401, 10.546, 4.757], [8.965, 3.084, 5.143], [0.935, 2.252, 3.941], [8.601, 6.183, 10.019], [2.941, 8.293, 10.058], [6.886, 4.08, 9.238], [4.781, 2.476, 9.982], [6.195, 0.059, 7.516], [9.856, 6.91, 5.09], [7.22, 1.52, 9.756], [8.45, 8.544, 3.886], [7.882, 9.296, 9.037], [3.84, 6.295, 7.488], [0.491, 1.582, 9.663], [2.915, 5.545, 9.854], [2.87, 8.331, 1.95], [7.857, 5.203, 6.132], [2.975, 5.441, 1.762], [3.753, 9.185, 4.849], [4.059, 8.987, 7.442], [9.709, 4.048, 9.146], [5.285, 7.45, 9.903], [8.169, 8.478, 0.803], [10.032, 3.978, 2.626], [2.235, 3.324, 9.142], [3.119, 3.812, 3.828], [4.656, 2.994, 2.035], [3.924, 0.336, 2.132], [7.114, 4.546, 2.123], [6.914, 2.393, 3.895], [5.361, 7.068, 1.992], [1.895, 3.065, 1.523], [8.995, 7.162, 7.596], [1.054, 6.715, 2.843], [0.429, 9.01, 3.786], [2.372, 10.524, 9.327], [1.902, 7.542, 6.077], [8.017, 2.193, 7.52], [5.524, 9.925, 10.086], [9.216, 10.297, 5.918], [5.459, 4.483, 4.593], [0.011, 9.529, 8.577], [6.141, 8.178, 6.208], [4.878, 3.928, 7.595], [8.745, 2.971, 0.692], [3.977, 1.396, 7.415], [4.047, 1.427, 4.553], [5.917, 2.16, 6.134], [5.131, 4.842, 0.436], [0.995, 4.95, 4.833], [6.598, 6.527, 8.072]], "Zr": [[9.369, 8.021, 9.564], [4.174, 3.259, 5.749], [10.037, 1.896, 2.189]]}}, "structure_relaxed_by_dft": {"cubic_cell_side_angstrom": 10.536, "positions_angstrom": {"Al": [[0.662, 6.255, 5.97], [10.491, 10.472, 7.059], [10.03, 7.425, 3.383], [9.507, 9.879, 4.221]], "Hf": [[4.279, 7.366, 5.939], [7.35, 10.308, 0.384], [8.204, 5.222, 8.132], [0.838, 10.365, 0.106], [2.337, 8.184, 3.84], [1.843, 6.996, 0.626], [5.036, 5.566, 8.961], [7.217, 7.675, 2.42], [9.102, 4.95, 1.009], [9.144, 2.114, 9.256], [4.716, 5.193, 2.753], [2.049, 1.584, 8.079], [7.722, 1.447, 5.569], [7.917, 7.2, 5.758], [5.667, 0.836, 3.07], [1.443, 4.625, 2.91], [0.377, 3.196, 5.668], [6.406, 3.095, 0.616], [3.367, 3.709, 0.278], [1.046, 4.973, 8.989], [7.455, 4.298, 4.211], [2.157, 8.688, 8.16], [6.045, 8.696, 8.405], [5.893, 2.127, 8.212], [4.56, 8.683, 0.837], [4.753, 0.033, 6.067], [2.774, 1.79, 2.886]], "O": [[7.016, 6.416, 4.074], [0.53, 5.329, 0.491], [0.256, 4.97, 7.119], [6.832, 1.357, 1.579], [1.683, 10.297, 6.808], [9.035, 0.812, 3.47], [1.161, 0.652, 1.903], [2.229, 2.944, 6.42], [0.954, 7.03, 8.927], [3.664, 6.569, 4.161], [6.219, 9.501, 2.094], [0.298, 8.409, 0.513], [9.37, 0.453, 0.491], [0.028, 1.73, 7.236], [8.989, 6.518, 2.286], [6.392, 10.528, 4.755], [8.951, 3.074, 5.138], [0.937, 2.262, 3.931], [8.585, 6.162, 9.995], [2.928, 8.287, 10.049], [6.857, 4.082, 9.238], [4.768, 2.463, 9.97], [6.196, 0.074, 7.493], [9.851, 6.908, 5.073], [7.209, 1.521, 9.736], [8.433, 8.536, 3.871], [7.876, 9.293, 9.014], [3.82, 6.328, 7.494], [0.512, 1.575, 9.662], [2.913, 5.537, 9.837], [2.86, 8.313, 1.951], [7.849, 5.195, 6.113], [2.959, 5.425, 1.752], [3.771, 9.153, 4.835], [4.069, 8.974, 7.419], [9.69, 4.037, 9.126], [5.268, 7.454, 9.886], [8.141, 8.448, 0.788], [10.008, 3.969, 2.62], [2.22, 3.319, 9.131], [3.115, 3.81, 3.819], [4.627, 2.965, 2.032], [3.919, 0.314, 2.115], [7.109, 4.538, 2.109], [6.894, 2.396, 3.89], [5.339, 7.06, 1.989], [1.873, 3.052, 1.516], [8.985, 7.136, 7.575], [1.051, 6.704, 2.839], [0.422, 9.005, 3.768], [2.386, 10.501, 9.307], [1.903, 7.532, 6.061], [8.0, 2.225, 7.511], [5.52, 9.922, 10.066], [9.198, 10.285, 5.907], [5.451, 4.482, 4.588], [0.029, 9.507, 8.563], [6.148, 8.174, 6.209], [4.86, 3.94, 7.59], [8.733, 2.956, 0.679], [3.973, 1.402, 7.406], [4.04, 1.418, 4.539], [5.9, 2.163, 6.123], [5.113, 4.824, 0.451], [0.979, 4.942, 4.824], [6.581, 6.52, 8.058]], "Zr": [[9.349, 8.0, 9.539], [4.166, 3.26, 5.743], [10.029, 1.896, 2.173]]}}, "run_times": ["melt and quench on the learned potential PET-MAD-S 1.6 (with VASP's single points, to correct its pressure), 6 runs (98 to 103 atoms): 4,239 to 10,500 s each on 4 vCPUs (AMD EPYC, Intel Xeon).", "r²SCAN+rVV10 relaxation in VASP, 6 runs (98 to 103 atoms): 334 to 663 s each on 16 vCPUs (AMD EPYC, Intel Xeon).", "r²SCAN response to a field in VASP, 4 runs (98 to 103 atoms): 1,528 to 2,135 s each on 16 vCPUs (AMD EPYC).", "r²SCAN+rVV10 force constants in VASP, 4 runs (98 to 103 atoms): 446 to 1,071 s each on 16 vCPUs (AMD EPYC, Intel Xeon).", "r²SCAN+rVV10 elastic constants in VASP, 5 runs (98 to 103 atoms): 1,049 to 1,889 s each on 16 vCPUs (AMD EPYC, Intel Xeon).", "HSE06 levels in VASP, 4 runs (98 to 103 atoms): 246 to 630 s each on 16 vCPUs (AMD EPYC).", "r²SCAN optical spectrum in VASP, 4 runs (98 to 103 atoms): 458 to 857 s each on 16 vCPUs (AMD EPYC, Intel Xeon).", "r²SCAN+rVV10 elastic constants in VASP, with no result: 928 s on 16 vCPUs (AMD EPYC)."]}